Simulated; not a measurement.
{"formula": "BaAu2SiS4", "space_group": "I222", "property": "Seebeck coefficient against doping and temperature", "of": {"carriers": "holes"}, "method": {"name": "Boltzmann equation at a constant relaxation time, on r²SCAN's bands with spin–orbit coupling and without rVV10", "program": "The DFT code and BoltzTraP2 26.3.1", "known_error": "In our only tests with gaps over 1 eV in r²SCAN, on three oxides and TiCoSb, whose gaps reach 2.2 eV, it fell short of all 14 measured coefficients, typically by a third."}, "notes": ["BoltzTraP2 interpolated the bands from 161 k-points that symmetry leaves distinct, and misses further points near the edges by about 1 meV.", "Each mass is that of one parabolic band with as many holes and the same conductivity or Seebeck coefficient.", "The values without an axis are for grains of all orientations side by side.", "While one sign of carrier conducts, the coefficient depends on how the relaxation time changes with energy, and not on its length. The second set of values has scattering in proportion to the density of states, which in doped crystals missed measurements by more, nearly always falling short, and sometimes had the wrong sign.", "The highest power factor is sought among the dopings of 10¹⁷ to 10²¹ per cm³ that give the coefficient the carriers' own sign, and leave the Fermi level within 0.5 eV of the gap.", "Doping only moves the Fermi level in the static crystal's bands, which is crude at 10²¹ per cm³. Phonon drag and polarons are left out, and whether the crystal can be so doped or so heated isn't calculated.", "The remaining notes are on the crystal's structure and ground state.", "The gap in r²SCAN+rVV10 is typically 20 to 30% too narrow, by our tests."], "caution": "Some of these results are doubtful; see the notes after them.", "values": {"net_doping_per_cm3": [1e+18, 1e+19, 1e+20, 1e+21], "seebeck_coefficient_microvolt_per_K": {"300 K": [426, 232, 77, null], "600 K": [512, 316, 136, 33], "900 K": [562, 366, 179, 51]}, "seebeck_coefficient_with_scattering_by_density_of_states_microvolt_per_K": {"300 K": [382, 191, 48, null], "600 K": [464, 268, 93, -15], "900 K": [507, 314, 128, -13]}, "seebeck_coefficient_by_axis_microvolt_per_K": {"a": {"300 K": [440, 246, 88, null], "600 K": [532, 335, 154, 50], "900 K": [581, 390, 202, 75]}, "b": {"300 K": [424, 231, 76, null], "600 K": [510, 313, 134, 24], "900 K": [559, 363, 175, 38]}, "c": {"300 K": [425, 231, 74, null], "600 K": [509, 312, 132, 34], "900 K": [558, 362, 175, 53]}}, "conductivity_over_relaxation_time_1e18_per_ohm_m_s": {"300 K": [0.053, 0.54, 5.1, null], "600 K": [0.052, 0.51, 4.9, 30], "900 K": [0.048, 0.48, 4.6, 29]}, "conductivity_over_relaxation_time_by_axis_1e18_per_ohm_m_s": {"a": {"300 K": [0.017, 0.18, 2.0, null], "600 K": [0.019, 0.19, 2.0, 19], "900 K": [0.02, 0.2, 2.0, 18]}, "b": {"300 K": [0.085, 0.85, 8.0, null], "600 K": [0.081, 0.8, 7.6, 43], "900 K": [0.075, 0.74, 7.0, 40]}, "c": {"300 K": [0.058, 0.58, 5.4, null], "600 K": [0.055, 0.55, 5.1, 30], "900 K": [0.051, 0.5, 4.7, 28]}}, "undoped_seebeck_coefficient_microvolt_per_K": {"600 K": -190, "900 K": -137}, "undoped_seebeck_coefficient_with_scattering_by_density_of_states_microvolt_per_K": {"600 K": -539, "900 K": -373}, "undoped_seebeck_coefficient_by_axis_microvolt_per_K": {"a": {"600 K": -744, "900 K": -515}, "b": {"600 K": 146, "900 K": 117}, "c": {"600 K": -65, "900 K": -64}}, "undoped_conductivity_over_relaxation_time_1e18_per_ohm_m_s": {"600 K": 5e-05, "900 K": 0.0035}, "undoped_conductivity_over_relaxation_time_by_axis_1e18_per_ohm_m_s": {"a": {"600 K": 4.6e-05, "900 K": 0.0033}, "b": {"600 K": 5.8e-05, "900 K": 0.0039}, "c": {"600 K": 4.7e-05, "900 K": 0.0033}}, "undoped_carriers_of_each_sign_per_cm3": {"600 K": 390000000000000.0, "900 K": 2.9e+16}, "fermi_level_below_the_valence_band_top_eV": {"300 K": [-0.06, 0.0, 0.12, null], "600 K": [-0.18, -0.06, 0.11, 0.49], "900 K": [-0.32, -0.14, 0.07, 0.47]}, "conductivity_mass_in_electron_masses": {"300 K": [0.53, 0.52, 0.55, null], "600 K": [0.55, 0.55, 0.58, 0.93], "900 K": [0.58, 0.59, 0.62, 0.99]}, "seebeck_mass_in_electron_masses": {"300 K": [0.59, 0.59, 0.57, null], "600 K": [0.58, 0.58, 0.57, 0.54], "900 K": [0.57, 0.57, 0.57, 0.57]}, "highest_power_factor_over_relaxation_time_1e10_W_per_m_K2_s": {"300 K": 3.5, "600 K": 9.1, "900 K": 15}, "doping_at_that_power_factor_per_cm3": {"300 K": 4e+19, "600 K": 9e+19, "900 K": 1e+20}, "seebeck_coefficient_at_that_power_factor_microvolt_per_K": {"300 K": 137, "600 K": 144, "900 K": 154}, "gap_of_these_bands_eV": 1.13}, "structure": {"cell": {"a": 6.27, "b": 7.654, "c": 7.998}, "sites": [["Ba", "2a", 0, 0, 0], ["Au", "4j", 0, 0.5, 0.1807], ["Si", "2c", 0, 0, 0.5], ["S", "8k", 0.1894, 0.1667, 0.6567]], "relaxed_in": "r²SCAN+rVV10", "starting_structure": "a calculated one, made by putting other elements into a structure from the Materials Project or the Crystallography Open Database and relaxing it with the learned potential PET-OMat"}, "ground_state": {"method": "r²SCAN+rVV10", "program": "dft", "energy_above_hull_meV_per_atom": 29, "magnetic_order": "none"}, "notes_on_the_results": {"notes": ["The bands have a gap of 1.13 eV, against a gap of 1.19 eV without spin–orbit coupling.", "Within 0.3 eV of their top, the valence bands have maxima at the zone-boundary point k = (0, 0, 1) (one valley). Here k is in the reciprocal axes of the conventional cell. Valleys with a barrier of under 15 meV between them count as one.", "The undoped values hang on the gap, and the coefficient above all on the assumption that electrons and holes have the same relaxation time. At 600 and 900 K they hold only for a perfect crystal, since a real one's defects can outnumber so few carriers. At 600 K the coefficient can be tens of μV/K off, since the sums count no state over 18 kT from the Fermi level. At 300 K the gap is too wide for the sums to give them.", "A null Seebeck coefficient at one doping is where the Fermi level would lie over 0.5 eV beyond the gap, which wasn't calculated."]}, "run_times": {"this_property": ["r²SCAN single point, 2 runs (8 atoms): 7 s (45 k-points) and 14 s (6×6×6 k-mesh) on 4 vCPUs (AMD EPYC).", "r²SCAN single point with band energies, 2 runs (8 atoms, 45 k-points): 8 s (bands at 8 k-points) and 17 s (bands at 75 k-points) on 4 vCPUs (AMD EPYC).", "r²SCAN+SOC single point with band energies, 3 runs (8 atoms, 45 k-points): from 8 s (bands at 46 k-points) to 15 s (bands at 85 k-points) on 16 vCPUs (AMD EPYC), summing to 36 s.", "BoltzTraP2, band interpolation and Boltzmann transport (8 atoms, 8 bands, 161 irreducible k-points): 4 s on 4 vCPUs (AMD EPYC).", "BoltzTraP2, band interpolation and search for valleys (8 atoms, 8 bands, 161 irreducible k-points): 3 s on 4 vCPUs (AMD EPYC).", "Together these used 13 vCPU-minutes."]}}